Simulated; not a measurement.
{"formula": "C8H7BF3K", "space_group": "Pca2_1", "property": "orbital make-up of the electronic states", "method": {"name": "r²SCAN+rVV10, with Löwdin's projections of the states", "program": "our DFT code", "known_error": "In our tests on 61 crystals, our DFT code and VASP agreed within 0.05 eV on a centre and 1 point on a share nine times in ten, but another choice of orbitals often changes a share by 10 to 60% of itself, and typically moves a centre by 0.1 eV, or by 0.3 for an early metal's d and 0.7 for a metal's p."}, "notes": ["Our DFT code projects the states on free atoms' orbitals, made orthogonal by Löwdin's method, and our own script averages over energy, so counts and shares are approximate.", "A shell's centre is the mean energy of the middle 80% of its filled states, over all its element's atoms, and its marks are the means around their 10% and 90% points. Its count includes its share of the bonds, so a formally empty shell has one too.", "What a shell has below the lowest energy that is counted, as in the 2s bands of N, O and F, is left out, so its count can be short.", "Energies are from the valence-band top, and states are counted down to −12 eV, or −17 for K 3p. A shell may have gaps between its marks, so its centre is a mean and needn't be a level. Weight in a distant band can pull a mark far out, and the centre too.", "The shares of the highest filled and the lowest empty state are means over any states that are degenerate with them. Those within 0.3 eV can differ, since a flatter band nearby can outweigh that state.", "The rest of the states lies in shells that aren't named, such as most elements' outer s, or in no orbital, as between the atoms. Most metals' empty p shells aren't projected on, so their neighbours' counts and shares take in part of that weight.", "The remaining notes are on the crystal's structure and ground state.", "The gap in r²SCAN+rVV10 is typically 20 to 30% too narrow, by our tests."], "values": {"filled_shells": {"K 3p": {"electrons_per_atom": 6.0, "centre_eV": -12.14, "lower_mark_eV": -12.2, "upper_mark_eV": -12.1}, "B 2p": {"electrons_per_atom": 1.0, "centre_eV": -6.27, "lower_mark_eV": -8.2, "upper_mark_eV": -2.2}, "C 2p": {"electrons_per_atom": 2.9, "centre_eV": -4.11, "lower_mark_eV": -8.8, "upper_mark_eV": -0.6}, "H 1s": {"electrons_per_atom": 0.7, "centre_eV": -5.3, "lower_mark_eV": -9.3, "upper_mark_eV": -2.4}, "F 2p": {"electrons_per_atom": 5.5, "centre_eV": -4.97, "lower_mark_eV": -7.5, "upper_mark_eV": -3.4}}, "shares_within_0.3_eV_of_the_valence_band_top_percent": {"C 2p": 96, "F 2p": 2, "B 2p": 1, "the rest": 1}, "shares_within_0.3_eV_of_the_conduction_band_bottom_percent": {"C 2p": 89, "B 2p": 2, "F 2p": 1, "the rest": 8}, "shares_of_the_highest_filled_state_percent": {"C 2p": 97, "F 2p": 2, "B 2p": 1, "the rest": 1}, "shares_of_the_lowest_empty_state_percent": {"C 2p": 87, "B 2p": 1, "F 2p": 1, "H 1s": 1, "the rest": 10}}, "structure": {"cell": {"a": 6.95, "b": 18.627, "c": 7.01}, "sites": [["K", "4a", 0.0643, 0.0756, -0.0245], ["B", "4a", 0.0318, 0.8967, -0.0155], ["C", "4a", 0.0025, 0.5557, 0.3133], ["C", "4a", 0.0167, 0.3052, 0.6608], ["C", "4a", 0.0334, 0.2345, 0.5715], ["C", "4a", 0.0766, 0.8241, 0.0951], ["C", "4a", 0.1206, 0.6775, 0.3003], ["C", "4a", 0.1298, 0.6086, 0.3754], ["C", "4a", 0.135, 0.4277, 0.6762], ["C", "4a", 0.1445, 0.3589, 0.6012], ["H", "4a", 0.01, 0.5019, 0.3722], ["H", "4a", 0.151, 0.2313, 0.4687], ["H", "4a", 0.1967, 0.8214, 0.1955], ["H", "4a", 0.221, 0.718, 0.3501], ["H", "4a", 0.236, 0.4682, 0.6285], ["H", "4a", 0.2367, 0.5964, 0.4835], ["H", "4a", 0.252, 0.3461, 0.4943], ["F", "4a", 0.061, 0.0507, 0.6054], ["F", "4a", 0.0986, 0.1143, 0.33], ["F", "4a", 0.1956, 0.9322, 0.9081]], "relaxed_in": "r²SCAN+rVV10", "starting_structure": "a measured one from the Crystallography Open Database"}, "ground_state": {"method": "r²SCAN+rVV10", "program": "our DFT code", "energy_above_hull_meV_per_atom": 142, "magnetic_order": "none"}, "notes_on_the_results": {"notes": ["The highest energy at which K 3p holds most of the states is −12.03 eV, and the next band begins 1.55 eV above that."]}, "run_times": {"this_property": ["Our DFT code, r²SCAN+rVV10 single point with density of states (80 atoms, 48 k-points, 192-point k-mesh for the density of states): 4.8 min on 16 vCPUs (AMD EPYC)."]}}